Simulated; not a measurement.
{"formula": "Mn2FeSe4", "space_group": "C2/m", "property": "magnetocrystalline anisotropy and orbital moments", "method": {"name": "r²SCAN with spin–orbit coupling, in the projected form, by second variation, summed by tetrahedra, without the spins' canting", "program": "dft", "known_error": "On 20 ferromagnetic metals in our tests, given their measured structures and orders, it had the measured easy direction for 16 and the anisotropy constant within a factor of two for 10, but another order can reverse its sign. r²SCAN has no unique form for spins that can tilt. On 60 random magnets with small cells, in the DFT code but with smearing, older PAW data and coarser k-meshes, the spin–orbit part in its multicollinear form, which we trust less, differed from the projected form's by a median of 21%, and had the other sign for 6."}, "notes": ["In the calculated order, spins are opposed in all of the Fe–Mn pairs at 3.09 Å and in none of the Mn–Mn pairs at 3.48 Å. The real crystal's pattern can be another.", "The anisotropy field is 2K/M, the magnetic hardness is √(K/μ₀M²), and the bound on the energy product is for a coercivity as large as that field.", "The anisotropy is for 0 K, and includes the dipolar energy. We haven't tested the orbital moments against measurements.", "An element's sites are numbered as they come in the structure.", "The remaining notes are on the crystal's structure and ground state.", "Without a U, r²SCAN can turn an insulating sulfide or selenide with moments into a metal, as r²SCAN did GaV₄S₈ in our tests, though most such metals had no gap in HSE06 either.", "r²SCAN can give a metal moments that are too large, or that the real one lacks, and can choose the wrong order."], "caution": "Some of these results are doubtful; see the notes after them.", "values": {"anisotropy_constant_MJ_per_m3": 0.32, "anisotropy_energy_meV_per_magnetic_atom": 0.093, "easy_axis": "b", "hard_axis": "[0.31 0 1]", "direction_is_clear_of_the_k_point_error": true, "anisotropy_field_T": 2.4, "magnetic_hardness_parameter": 1.9, "bound_on_the_energy_product_kJ_per_m3": 22, "spin_magnetisation_T": 0.33, "orbital_moments_μB": {"spins along b": {"Mn": 0.022, "Fe": 0.075, "Se1": 0.018, "Se2": 0.013}, "spins along [2 0 −1]": {"Mn": 0.022, "Fe": 0.087, "Se1": 0.016, "Se2": 0.012}}}, "structure": {"cell": {"a": 13.262, "b": 3.683, "c": 6.431, "beta": 117.51}, "sites": [["Mn", "4i", 0.2625, 0, 0.2831], ["Fe", "2a", 0, 0, 0], ["Se", "4i", 0.1161, 0, 0.4424], ["Se", "4i", 0.3684, 0, 0.0273]], "relaxed_in": "r²SCAN", "starting_structure": "a calculated one from the Alexandria database"}, "ground_state": {"method": "r²SCAN", "program": "dft", "energy_above_hull_meV_per_atom": 36, "magnetic_order": "ferrimagnetic"}, "notes_on_the_results": {"notes": ["Spin–orbit coupling is added to the collinear state by second variation. In r²SCAN the spin moments within atomic spheres are Mn 3.95, Fe −3.51, Se1 −0.15, Se2 −0.16 μB. The magnetic atoms are taken to be those of Mn and Fe.", "The easiest direction is b. Spins along [2 0 −1] cost 0.093 meV per magnetic atom more, and along [0.31 0 1], the hardest, 0.296. The barrier between the first two is K = 0.321 MJ/m³, to within about 0.056 from the k-points and how they are summed.", "In meV per magnetic atom, the energy along [2 0 −1] less that along b is made of +0.018 from spin–orbit coupling in second variation with smearing, +0.009 from removing the smearing and +0.066 from the dipolar fields between the atoms (without a sample's shape). Half the change in each element's spin–orbit energy is Mn −0.003, Fe −0.067, Se +0.088. That splits what two elements cause together equally between them, and would add up to the first part if second order were exact. The shares leave out what removing the smearing adds, so they are at best a rough guide to which element causes the anisotropy.", "Orbital moments are means over a site's atoms, projected on orthogonalised (Löwdin) atomic orbitals, in second variation, and positive where parallel to the atom's spin.", "The elements' parts nearly cancel, so second variation may be far off a self-consistent result.", "The dipolar part is summed over the spin density of the run without spin–orbit coupling. It leaves out each atom's field on itself, taking an atom to be all the points that lie nearest to it. With touching spheres as the atoms, it would be +0.065 meV per magnetic atom, in place of +0.066.", "In its projected form, r²SCAN sees the spin density only along the direction that is being tested, so a tilt of the spins away from that direction has no exchange field. Symmetry lets the spins cant when they lie along some of these directions. The projected form leaves out the energy of that canting, which can exceed the whole anisotropy, and reverse its sign.", "The finest k-mesh has 2,400 points. The directions' energies are summed on it by tetrahedra, which have no smearing but converge more slowly with the k-mesh. The density, the spin and orbital moments and the elements' shares have a Gaussian smearing of 0.1 eV. The PAW data and the cutoff, of 561 eV, are the defaults of the DFT code.", "The remaining notes are on the crystal's structure and ground state.", "The crystal lies 36 meV per atom above another structure of this formula, one from our own calculations in space group Fd-3m."]}, "run_times": {"this_property": ["r²SCAN single point (7 atoms, 300 k-points, spin-polarised): 37 s on 4 vCPUs (Intel Xeon).", "NumPy and SciPy, dipolar sum over the spin density: 5 s on 4 vCPUs (Intel Xeon).", "r²SCAN single point with force-theorem magnetic anisotropy, continued from the converged state (7 atoms, 300 k-points, 2,400-point k-mesh for the non-self-consistent bands, spin-polarised): 5.5 min on 4 vCPUs (Intel Xeon).", "Together these used 25 vCPU-minutes."]}}